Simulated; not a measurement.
{"formula": "Ca2GaRuO6", "space_group": "P2_1/c", "property": "orbital make-up of the electronic states", "method": {"name": "r²SCAN, with Löwdin's projections of the states", "program": "our DFT code", "known_error": "In our tests on 61 crystals, our DFT code and VASP agreed within 0.05 eV on a centre and 1 point on a share nine times in ten, but another choice of orbitals often changes a share by 10 to 60% of itself, and typically moves a centre by 0.1 eV, or by 0.3 for an early metal's d and 0.7 for a metal's p."}, "notes": ["Our DFT code projects the states on free atoms' orbitals, made orthogonal by Löwdin's method, and our own script averages over energy, so counts and shares are approximate.", "A shell's centre is the mean energy of the middle 80% of its filled states, over all its element's atoms, and its marks are the means around their 10% and 90% points. Its count includes its share of the bonds, so a formally empty shell has one too.", "What a shell has below the lowest energy that is counted, as in the 2s bands of N, O and F, is left out, so its count can be short.", "Energies are from the valence-band top, and states are counted down to −12 eV, or −17 for Ga 4s. A shell may have gaps between its marks, so its centre is a mean and needn't be a level. Weight in a distant band can pull a mark far out, and the centre too.", "The shares of the highest filled and the lowest empty state are means over any states that are degenerate with them. Those within 0.3 eV can differ, since a flatter band nearby can outweigh that state.", "The rest of the states lies in shells that aren't named, such as most elements' outer s, or in no orbital, as between the atoms. Most metals' empty p shells aren't projected on, so their neighbours' counts and shares take in part of that weight.", "The empty d shell of Ca is projected on for the shares, and not for the counts.", "The d shell of Ca is wide enough to take in part of the neighbours' states, so its weight in the filled states can be too high.", "The remaining notes are on the crystal's structure and ground state.", "r²SCAN can choose the wrong magnetic order, or give one to a crystal that really has none."], "caution": "The crystal's structure or ground state is in some doubt; see the notes after the results.", "values": {"filled_shells": {"Ga 4s": {"electrons_per_atom": 0.5, "centre_eV": -7.02, "lower_mark_eV": -7.7, "upper_mark_eV": -3.9}, "Ga 4p": {"electrons_per_atom": 0.7, "centre_eV": -4.78, "lower_mark_eV": -6.2, "upper_mark_eV": -2.2}, "Ru 4d": {"electrons_per_atom": 5.6, "centre_eV": -4.33, "lower_mark_eV": -6.4, "upper_mark_eV": -0.5}, "O 2p": {"electrons_per_atom": 5.0, "centre_eV": -2.91, "lower_mark_eV": -5.8, "upper_mark_eV": -1.1}}, "shares_within_0.3_eV_of_the_valence_band_top_percent": {"O 2p": 60, "Ru 4d": 35, "Ca 3d": 2, "the rest": 2}, "shares_within_0.3_eV_of_the_conduction_band_bottom_percent": {"Ru 4d": 63, "O 2p": 30, "Ca 3d": 2, "Ga 4s": 1, "Ga 4p": 1, "the rest": 3}, "shares_of_the_highest_filled_state_percent": {"O 2p": 61, "Ru 4d": 34, "Ca 3d": 2, "the rest": 2}, "shares_of_the_lowest_empty_state_percent": {"Ru 4d": 67, "O 2p": 26, "Ca 3d": 3, "Ga 4s": 1, "the rest": 4}}, "structure": {"cell": {"a": 5.35, "b": 5.465, "c": 9.299, "beta": 125.12}, "sites": [["Ca", "4e", 0.2605, 0.0502, 0.7491], ["Ga", "2a", 0, 0, 0], ["Ru", "2d", 0.5, 0, 0.5], ["O", "4e", 0.1662, 0.0219, 0.2511], ["O", "4e", 0.2498, 0.7047, 0.0436], ["O", "4e", 0.3425, 0.2083, 0.0447]], "relaxed_in": "r²SCAN", "starting_structure": "a calculated one from the Alexandria database"}, "ground_state": {"method": "r²SCAN", "program": "our DFT code", "energy_above_hull_meV_per_atom": 0, "magnetic_order": "antiferromagnetic"}, "notes_on_the_results": {"notes": ["The remaining notes are on the crystal's structure and ground state.", "Without a U, the gap in r²SCAN of a compound with moments on an open d shell can be several times too narrow.", "The ground state leaves out spin–orbit coupling, which is strong on Ru, and can change or remove the moments, and with them the order and any gap."]}, "run_times": {"this_property": ["Our DFT code, r²SCAN single point with density of states, 2 runs (40 atoms, 4×4×4 k-mesh, 8×8×8 k-mesh for the density of states, spin-polarised): 3.6 to 4.0 min each on 16 vCPUs (AMD EPYC).", "Of these, the runs added for the analysis of the shells (methods run: r²SCAN) used 64 vCPU-minutes.", "Of these, the runs added for the analysis of the band edges (methods run: r²SCAN) used 58 vCPU-minutes.", "A calculation may also rest on runs that weren't added for it."]}}